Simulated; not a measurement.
{"formula": "Ti5GaTe2", "space_group": "I4/mcm", "property": "electric field gradients and quadrupole couplings", "method": {"name": "r²SCAN", "program": "dft", "known_error": "In our tests on 74 crystals, none a known magnet or with a U, 83 quadrupole couplings lay typically 10% from the measured ones, but small ones can be far off, and in four salts with nearly degenerate d orbitals Fe's Mössbauer splittings were mostly 1.6 to 3 times too large."}, "notes": ["The gradients are for atoms at rest. Vzz is the tensor's principal value of largest size. A coupling is the size of eQVzz/h, for the isotope's tabulated quadrupole moment Q (Stone, IAEA, INDC(NDS)-0833, 2021). A site's number counts its element's sites in the structure's order.", "Spin–orbit coupling is left out, which can move the gradients at and beside Te. In our tests it moved some heavy elements' by next to nothing, and Bi's in Bi₂Se₃ by over half.", "The gradients are those of the magnetic state, whose order, uneven filling of the orbitals or slight distortion can give a site a gradient or an asymmetry that the structure's symmetry forbids. Where it makes a site's atoms differ, the largest is given. An NQR line leaves out the hyperfine field of that order, which would split it."], "caution": "Some of these results are doubtful; see the notes after them.", "values": {"sites": {"Ti1": {"Vzz_1e21_V_per_m2": -4.01, "asymmetry": 0.0, "isotope": "49Ti", "quadrupole_coupling_size_MHz": 24.0, "highest_NQR_line_MHz": 5.14}, "Ti2": {"Vzz_1e21_V_per_m2": 2.28, "asymmetry": 0.98, "isotope": "49Ti", "quadrupole_coupling_size_MHz": 13.6, "highest_NQR_line_MHz": 2.62}, "Ga": {"Vzz_1e21_V_per_m2": 4.25, "asymmetry": 0.0, "Vzz_axis": "along c (towards a neighbouring Ga)", "isotope": "69Ga", "quadrupole_coupling_size_MHz": 17.6, "highest_NQR_line_MHz": 8.78}, "Te": {"Vzz_1e21_V_per_m2": 11.6, "asymmetry": 0.79}}}, "structure": {"cell": {"a": 10.377, "c": 5.203}, "sites": [["Ti", "4b", 0, 0.5, 0.25], ["Ti", "16k", 0.0735, 0.2157, 0], ["Ga", "4a", 0, 0, 0.25], ["Te", "8h", 0.1639, 0.6639, 0]], "relaxed_in": "r²SCAN", "starting_structure": "a guess, made by putting other elements into another crystal's structure, and relaxing or resizing it with learned potentials"}, "ground_state": {"method": "r²SCAN", "program": "dft", "energy_above_hull_meV_per_atom": 20, "magnetic_order": "ferromagnetic", "kind_of_order_is_decided_in_this_method": false}, "notes_on_the_results": {"notes": ["By Löwdin's projections, Ga's p orbital along the axis of Vzz holds 0.80 electrons, and the two across it 1.01 each on average. These counts move charge from anions to cations, so they compare only between sites with like neighbours, and to about 0.03 electron. In our tests such counts followed large changes of a gradient, but not always those of about 10%.", "At Ti1, Ti2 and Te, a coarser mesh of k-points may change the gradient by up to a quarter, or by 0.04 × 10²¹ V/m² where it is small.", "Where the asymmetry is near 1, Vzz's sign and axis say little.", "The remaining notes are on the crystal's structure and ground state.", "The magnetic order is undecided, since the lowest states are too close to rank with confidence. DFT often gives a metal weak moments that the real one lacks, so this one's may not be real."]}, "run_times": {"this_property": ["r²SCAN single point with electric field gradients, 2 runs (16 atoms, spin-polarised): 56 s (320 k-points) and 1.8 min (648 k-points) on 16 vCPUs (Intel Xeon).", "r²SCAN single point (16 atoms, 320 k-points, spin-polarised): 71 s on 16 vCPUs (Intel Xeon).", "Together these used 62 vCPU-minutes."]}}